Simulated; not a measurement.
{"formula": "LaSn4", "space_group": "Imma", "property": "plasma frequency and Fermi velocity", "method": {"name": "r²SCAN", "program": "The DFT code and BoltzTraP2 26.3.1", "known_error": "In our tests on 28 metals, its plasma frequencies missed the measured ones by 13% in the median and were mostly too high, most of all in the magnets Fe and FeSn, at 1.7 and 2.6 times the measured."}, "notes": ["BoltzTraP2 interpolated the bands from 6581 irreducible k-points. The sums over the Fermi surface are at 300 K, without spin–orbit coupling. The plasma frequency is Drude's, unscreened. All electrons are taken to have one mean free path λ, which isn't calculated. Correlations that make electrons heavier are left out.", "The remaining notes are on the crystal's structure and ground state.", "r²SCAN puts grey tin, the reference for Sn, about 0.1 eV per atom too far below white tin, the metal (against the real difference in Mehl et al., arXiv:2010.07168). So a metal's formation energy can be about 0.1 eV too high for each Sn atom, as our fit to measured intermetallics also finds, with a wide scatter. That changes its energy above the hull only where elemental Sn is a competing phase."], "values": {"plasma_frequency_eV": 4.27, "rms_fermi_velocity_1e5_m_per_s": 6.73, "resistivity_times_mean_free_path_1e-16_ohm_m2": 19.5, "lowest_plasma_frequency_eV": 4.01, "highest_plasma_frequency_eV": 4.57, "resistivity_times_mean_free_path_along_best_axis_1e-16_ohm_m2": 17.8, "resistivity_times_mean_free_path_along_worst_axis_1e-16_ohm_m2": 21.7}, "structure": {"cell": {"a": 4.684, "b": 6.706, "c": 17.889}, "sites": [["La", "4e", 0, 0.25, 0.4006], ["Sn", "4a", 0, 0, 0], ["Sn", "4e", 0, 0.25, 0.5944], ["Sn", "8h", 0, 0.0281, 0.8065]], "relaxed_in": "r²SCAN", "starting_structure": "a calculated one from the Alexandria database"}, "ground_state": {"method": "r²SCAN", "program": "dft", "energy_above_hull_meV_per_atom": 61, "magnetic_order": "none"}, "notes_on_the_results": {"notes": ["The plasma frequency is 4.57 eV along a, 4.22 along b and 4.01 along c, with a root mean square of 4.27. On their own k-mesh, these sums have 0.43 states per eV and atom at the Fermi level.", "The resistivity times λ is 17.8 × 10⁻¹⁶ Ω m² along a, 19.4 along b and 21.7 along c, with a harmonic mean of 19.5."]}, "run_times": {"this_property": ["r²SCAN single point with band energies, 14 runs (10 atoms, 200 k-points): from 10 s (bands at 59 k-points) to 69 s (bands at 2,194 k-points) on 16 vCPUs, summing to 7.5 min.", "BoltzTraP2, band interpolation and Boltzmann transport, 5 runs (10 atoms): from 6 s (6 bands, 59 irreducible k-points) to 42 s (7 bands, 2,349 irreducible k-points) on 4 vCPUs (AMD EPYC), summing to 79 s.", "BoltzTraP2, band interpolation and Boltzmann transport (10 atoms, 7 bands, 6,581 irreducible k-points): 2.5 min on 32 vCPUs (AMD EPYC).", "Together these used 3.4 vCPU-hours."]}}